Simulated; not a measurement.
{"formula": "BaTiSi2O7", "space_group": "C2", "property": "Bader charges", "method": {"name": "r²SCAN, with Bader's analysis of the density", "program": "our DFT code", "known_error": "In our tests on over 100 crystals, our DFT code's and VASP's mean charges of an element differed by 0.01 e in the median, and by about 0.3 e at most, in perchlorates, where our DFT code's match a calculation with all the electrons."}, "notes": ["Sites are numbered by element in the order of the structure's list, and are given only where an element's atoms differ by 0.05 e or more.", "A Bader charge is not an oxidation state: in a salt it's usually smaller, and in an alloy it also counts how the atoms share the space.", "Our own script averages the atoms' charges, and gives any maximum of the density on a bond between two like atoms of a non-metal or metalloid to those atoms.", "The remaining notes are on the crystal's structure and ground state.", "The gap in r²SCAN is typically 20 to 30% too narrow, by our tests."], "values": {"mean_charges_e": {"Ba": 1.62, "Ti": 2.41, "Si": 3.31, "O": -1.52}, "charges_of_unlike_sites_e": {"O1": -1.68, "O2": -1.55, "O3": -1.49, "O4": -1.44}, "mean_basin_volumes_Å3": {"Ba": 21.6, "Ti": 7.3, "Si": 2.9, "O": 14.6}}, "structure": {"cell": {"a": 7.015, "b": 8.455, "c": 4.662, "beta": 97.37}, "sites": [["Ba", "2a", 0, 0, 0], ["Ti", "2a", 0, 0.5847, 0], ["Si", "4c", 0.2105, 0.2653, 0.4322], ["O", "2b", 0, 0.189, 0.5], ["O", "4c", 0.1492, 0.7656, 0.2699], ["O", "4c", 0.1551, 0.4267, 0.2414], ["O", "4c", 0.1957, 0.6357, 0.7728]], "relaxed_in": "r²SCAN", "starting_structure": "a calculated one from the Alexandria database"}, "ground_state": {"method": "r²SCAN", "program": "our DFT code", "energy_above_hull_meV_per_atom": 142, "magnetic_order": "none"}, "notes_on_the_results": {"notes": ["The remaining notes are on the crystal's structure and ground state.", "Another structure of this formula, in space group P-1, lies 118 meV per atom below the crystal."]}, "run_times": {"this_property": ["Our DFT code, r²SCAN single point with Bader charges (11 atoms, 288 k-points): 32 s on 4 vCPUs (Intel Xeon)."]}}